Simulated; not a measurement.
{"formula": "ZrS2", "space_group": "P6_3mc", "property": "point defect", "of": {"defect": "interstitial Li"}, "method": {"name": "HSE06 supercell at one k-point, with the atoms held where r²SCAN+rVV10 left them after a search in PBEsol, and corrected for its size", "program": "VASP 6.6.1, with our DFT code for the band gap and the permittivities, and pydefect 0.10.1 for the correction"}, "notes": ["Charges from +1 to −1 were calculated, in a supercell of 54 atoms whose images lie 11.0 Å apart. There, at one mean-value k-point, away from Γ, VASP relaxed eight defect structures with PBEsol, and then, with r²SCAN+rVV10, the best at each charge that the defect held. A relaxation stops, often at its first step in the second functional, once it is predicted to gain under 4 meV more in the first or 8 meV in the second, and that gain is counted. One that runs out of steps may have up to 50 meV left. The size correction (after Kumagai and Oba) uses a static permittivity of 5 to 43 by axis.", "Only its likeliest places were calculated, so a lower one may have been missed. Only the nearest neighbours are listed, so longer bonds may be left out.", "A shallow level's depth isn't the hybrid's own, since the model takes its mass and permittivity from the study in r²SCAN.", "The remaining notes are on the crystal's structure and ground state.", "The gap in r²SCAN+rVV10 is typically 20 to 30% too narrow, by our tests."], "caution": "Some of these results are doubtful; see the notes after them.", "values": {"host_band_gap_eV": 1.78, "stable_charges": [1, 0], "transition_levels": [{"charges": "+1/0", "above_valence_band_eV": 1.76, "below_conduction_band_eV": 0.02, "kind": "shallow donor"}]}, "structure": {"cell": {"a": 3.677, "c": 11.854}, "sites": [["Zr", "2b", "1/3", "2/3", 0], ["S", "2a", 0, 0, 0.1216], ["S", "2b", "1/3", "2/3", 0.3785]], "relaxed_in": "r²SCAN+rVV10", "starting_structure": "a calculated one from the Open Quantum Materials Database"}, "ground_state": {"method": "r²SCAN+rVV10", "program": "our DFT code", "energy_above_hull_meV_per_atom": 0, "magnetic_order": "none"}, "notes_on_the_results": {"notes": ["VASP then ran HSE06 on two of the defect's structures and on the perfect cell, with the atoms held. Those are the states that were stable in r²SCAN or might become so, and the hybrid hasn't tested any other charge. The valence-band top is the perfect cell's highest level, moved by r²SCAN's step from its k-point to the true top, and the gap of 1.8 eV is HSE06's by our DFT code.", "As the Fermi level rises through the gap, the defect's charge goes from +1 to 0. (+1/0) is shallow: no deeper state of its electron was found, and a hydrogen-like model with a calculated band mass of 0.76 free-electron masses binds it by roughly 0.022 eV. No negative state was found to be stable in the gap.", "Counting from the valence-band top, the study from r²SCAN+rVV10's energies, in the same gap, has (+1/0) shallow, about 0.022 eV from the conduction-band bottom by a hydrogen-like model.", "At a charge of +1, it has 6 S at 2.56 to 2.66 Å.", "In HSE06 some of the charge is in a band at a charge of 0, so that state is left out.", "These further numbers aren't settled. A state at a charge of 0 isn't counted, since some of the charge is in a band. If it is counted, then by HSE06's own states, at +1 and 0, (+1/0) lies 0.11 eV inside the conduction band. The energy of so spread an electron depends on the cell. At its one k-point, the perfect crystal's lowest empty level lies 0.19 eV above the conduction-band bottom, and the electron gains up to 0.10 eV by exchange with itself."], "on_the_method": {"known_error": "This sort of defect wasn't checked systematically, but donors' levels deeper than 0.1 eV were 0.3 eV from measured ones on average, and anion vacancies' 0.5 eV."}}, "run_times": {"this_property": ["Our DFT code, r²SCAN single point, 2 runs (6 atoms): 6 s (72 k-points) and 8 s (400 k-points) on 4 vCPUs (AMD EPYC).", "Our DFT code, r²SCAN single point with band energies, 4 runs (6 atoms): from 6 s (72 k-points, bands at 24 k-points) to 9 s (72 k-points, bands at 64 k-points) on 4 vCPUs (AMD EPYC), summing to 30 s.", "Our DFT code, HSE06 single point with band energies (6 atoms, 192 k-points, bands at 1 k-point): 22 s on 16 vCPUs (AMD EPYC).", "Our DFT code, r²SCAN DFPT Γ-point phonons, permittivity and Born charges with their ground state (6 atoms, 192 k-points, 576-point k-mesh for the density and further k-points of its own for the field's response): 22 s on 16 vCPUs (AMD EPYC).", "pydefect, finite-size charge corrections, 10 runs: 2 to 3 s each on 4 vCPUs (AMD EPYC), summing to 29 s.", "Its runs, timed or not, include those on the perfect crystal, and the semilocal search for the defect's structures."]}}